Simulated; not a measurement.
{"formula": "Rh5CuZn4", "space_group": "P4/mmm", "property": "relaxed structure and formation energy", "method": {"name": "r²SCAN", "program": "dft", "known_error": "On alloys and other crystals with few anions or none in our tests, it missed measured formation enthalpies by 0.05 eV per atom and volumes by 1.5% on average. Its competing phases and elements may have used any of our builds. Put on one zero, their energies agreed within 0.13 meV per atom in nine of ten, but about one magnetic run in fifty ended in another state."}, "notes": ["A learned potential took the relaxation's first steps, and DFT finished it. No distortion of lower symmetry was looked for, except any that an order of spins or orbitals brings, so the crystal may be unstable against one.", "The hull is built from a list of measured and predicted phases of these elements, in the same method. Most of those were relaxed by a learned potential and then loosely by DFT, which in a few left the potential's cell as it was.", "In our tests the cohesive energies of 22 transition metals missed by 0.4 eV per atom on average, and a compound carries its elements' errors in proportion.", "The states at the Fermi level are averaged over about 0.1 eV.", "A label such as Rh1 counts that element's sites, in the structure's order.", "The formation energy is relative to fcc Rh, fcc Cu and hcp Zn.", "Our list of phases has no other structure of this formula, so none was compared.", "The calculation leaves out spin–orbit coupling, which is strong on Rh, and can change or remove the moments, and with them the order and any gap."], "caution": "Some of these results are doubtful; see the notes after them.", "structure": {"cell": {"a": 2.978, "c": 14.884}, "sites": [["Rh", "1a", 0, 0, 0], ["Rh", "2g", 0, 0, 0.2009], ["Rh", "2g", 0, 0, 0.4024], ["Cu", "1d", 0.5, 0.5, 0.5], ["Zn", "2h", 0.5, 0.5, 0.1004], ["Zn", "2h", 0.5, 0.5, 0.3016]], "relaxed_in": "r²SCAN", "before_relaxation": {"source": "a calculated one from the Alexandria database", "space_group": "P4/mmm", "cell": {"a": 3.027, "c": 15.034}, "sites": [["Rh", "1a", 0, 0, 0], ["Rh", "2g", 0, 0, 0.2011], ["Rh", "2g", 0, 0, 0.4027], ["Cu", "1d", 0.5, 0.5, 0.5], ["Zn", "2h", 0.5, 0.5, 0.1005], ["Zn", "2h", 0.5, 0.5, 0.3018]]}}, "values": {"formation_energy_eV_per_atom": -0.31, "energy_above_hull_meV_per_atom": 39, "cohesive_energy_eV_per_atom": 4.01, "band_gap_eV": 0.0, "states_at_fermi_level_per_eV_per_atom": 0.8, "unenhanced_sommerfeld_coefficient_mJ_per_K2_per_mol_of_atoms": 1.89, "density_g_per_cm3": 10.56, "volume_Å3_per_atom": 13.2, "magnetic_order": "ferromagnetic", "kind_of_order_is_decided_in_this_method": false, "net_moment_μB_per_formula_unit": 1.03, "dimensions_of_bonding": 3, "is_polar": false, "nearest_neighbours_Å": {"Rh–Cu": 2.56, "Rh–Zn": 2.58}, "neighbours": {"Rh1": "8 Zn at 2.58 Å and 6 Rh (4 at 2.98 and 2 at 2.99 Å)", "Rh2": "8 Zn at 2.58 Å and 6 Rh (4 at 2.98, 1 at 2.99 and 1 at 3.00 Å)", "Rh3": "4 Cu at 2.56 Å, 4 Zn at 2.59 Å and 6 Rh (1 at 2.90, 4 at 2.98 and 1 at 3.00 Å)", "Cu": "8 Rh at 2.56 Å, 2 Zn at 2.95 Å and 4 Cu at 2.98 Å", "Zn1": "8 Rh at 2.58 Å and 6 Zn (4 at 2.98 and 2 at 2.99 Å)", "Zn2": "8 Rh (4 at 2.58 and 4 at 2.59 Å), 1 Cu at 2.95 Å and 5 Zn (4 at 2.98 and 1 at 2.99 Å)"}, "lowest_mixture_of_other_formulas": [{"formula": "RhZn", "space_group": "Pm-3m", "share_of_atoms": 0.8, "formation_energy_eV_per_atom": -0.436, "structure_is_from": "the Materials Project"}, {"formula": "Cu", "share_of_atoms": 0.1}, {"formula": "Rh", "share_of_atoms": 0.1}], "energy_above_that_mixture_meV_per_atom": 39}, "notes_on_the_results": {"notes": ["The magnetic order is undecided, since the lowest states are too close to rank with confidence. DFT often gives a metal weak moments that the real one lacks, so this one's may not be real."]}, "run_times": {"relaxation_and_ground_state": ["The learned potential PET-MAD, first guess at the structure, which DFT may not use (10 atoms): 10 s on 4 vCPUs (AMD EPYC).", "r²SCAN single point, 8 runs (10 atoms): from 11 s (507 k-points, light settings) to 41 s (676 k-points, spin-polarised) on 4 vCPUs (AMD EPYC), summing to 3.3 min.", "r²SCAN single point, 3 runs (20 atoms, spin-polarised): from 13 s (196 k-points, light settings) to 36 s (338 k-points) on 16 vCPUs (AMD EPYC), summing to 66 s.", "r²SCAN relaxation (10 atoms, 324 k-points, spin-polarised, 4 steps): 12 s on 16 vCPUs (AMD EPYC).", "r²SCAN single point, 8 runs (20 atoms, spin-polarised, light settings): from 43 s to 90 s (both of those: 200 k-points) on 16 vCPUs (AMD EPYC), summing to 8.1 min.", "r²SCAN single point with band energies (10 atoms, 676 k-points, bands at 169 k-points, spin-polarised): 24 s on 16 vCPUs (AMD EPYC).", "Together these used 2.9 vCPU-hours."]}}